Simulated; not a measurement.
{"formula": "Zr3Cu4P2", "space_group": "P-62m", "property": "Bader charges", "method": {"name": "r²SCAN, with Bader's analysis of the density", "program": "our DFT code", "known_error": "In our tests on over 100 crystals, our DFT code's and VASP's mean charges of an element differed by 0.01 e in the median, and by about 0.3 e at most, in perchlorates, where our DFT code's match a calculation with all the electrons."}, "notes": ["Sites are numbered by element in the order of the structure's list, and are given only where an element's atoms differ by 0.05 e or more.", "A Bader charge is not an oxidation state: in a salt it's usually smaller, and in an alloy it also counts how the atoms share the space.", "Our own script averages the atoms' charges, and gives any maximum of the density on a bond between two like atoms of a non-metal or metalloid to those atoms.", "Electrons between the atoms, as in an electride, count as an atom's unless the density has a maximum there."], "structure": {"cell": {"a": 6.287, "c": 3.915}, "sites": [["Zr", "3f", 0.4158, 0, 0], ["Cu", "1a", 0, 0, 0], ["Cu", "3g", 0.7538, 0, 0.5], ["P", "2d", "1/3", "2/3", 0.5]], "relaxed_in": "r²SCAN", "starting_structure": "a calculated one from the Alexandria database"}, "values": {"mean_charges_e": {"Zr": 1.51, "Cu": -0.37, "P": -1.54}, "charges_of_unlike_sites_e": {"Cu1": -0.67, "Cu2": -0.26}, "mean_basin_volumes_Å3": {"Zr": 13.9, "Cu": 13.6, "P": 19.0}}, "ground_state": {"method": "r²SCAN", "program": "our DFT code", "energy_above_hull_meV_per_atom": 42, "magnetic_order": "none"}, "run_times": {"this_property": ["Our DFT code, r²SCAN single point with Bader charges (9 atoms, 832 k-points): 42 s on 4 vCPUs (Intel Xeon)."]}}